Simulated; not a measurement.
{"formula": "Y3Pt3In2Sn", "space_group": "Amm2", "property": "relaxed structure and formation energy", "method": {"name": "r²SCAN", "program": "our DFT code", "known_error": "On alloys and other crystals with few anions or none in our tests, it missed measured formation enthalpies by 0.05 eV per atom and volumes by 1.5% on average. Its competing phases and elements may have used any of our builds. Put on one zero, their energies agreed within 0.13 meV per atom in nine of ten, but about one magnetic run in fifty ended in another state."}, "notes": ["A learned potential took the relaxation's first steps, and DFT finished it. No distortion of lower symmetry was looked for, except any that an order of spins or orbitals brings, so the crystal may be unstable against one.", "The values with spin–orbit coupling rest on a further run, with no atom moved. All the others leave it out. In our tests on six compounds, our DFT code and VASP differed by 0.01 eV per atom on average in the coupling's effect on the formation energy.", "The hull is built from a list of measured and predicted phases of these elements, in the same method. Most of those were relaxed by a learned potential and then loosely by DFT, which in a few left the potential's cell as it was.", "In our tests the cohesive energies of 22 transition metals missed by 0.4 eV per atom on average, and a compound carries its elements' errors in proportion.", "The states at the Fermi level are averaged over about 0.1 eV.", "A label such as Y1 counts that element's sites, in the structure's order.", "Our list of phases has no other structure of this formula, so none was compared.", "r²SCAN puts grey tin, the reference for Sn, about 0.1 eV per atom too far below white tin, the metal (against the real difference in Mehl et al., arXiv:2010.07168). So a metal's formation energy can be about 0.1 eV too high for each Sn atom, as our fit to measured intermetallics also finds, with a wide scatter. That changes its energy above the hull only where elemental Sn is a competing phase."], "values": {"formation_energy_eV_per_atom": -1.15, "energy_above_hull_meV_per_atom": 0, "cohesive_energy_eV_per_atom": 5.31, "band_gap_eV": 0.0, "states_at_fermi_level_per_eV_per_atom": 0.47, "unenhanced_sommerfeld_coefficient_mJ_per_K2_per_mol_of_atoms": 1.12, "density_g_per_cm3": 10.23, "volume_Å3_per_atom": 21.64, "magnetic_order": "none", "formation_energy_with_spin_orbit_eV_per_atom": -1.137, "band_gap_with_spin_orbit_eV": 0.0, "states_at_fermi_level_with_spin_orbit_per_eV_per_atom": 0.47, "dimensions_of_bonding": 3, "is_polar": true, "nearest_neighbours_Å": {"Pt–Sn": 2.75, "Pt–In": 2.79, "Y–Pt": 3.01}, "neighbours": {"Y1": "5 Pt (4 at 3.01 and 1 at 3.12 Å), 2 Sn at 3.21 Å and 4 In at 3.32 Å", "Y2": "5 Pt (2 at 3.01, 2 at 3.02 and 1 at 3.08 Å), 4 In (2 at 3.19 and 2 at 3.34 Å) and 2 Sn at 3.35 Å", "Pt1": "2 Sn at 2.75 Å, 4 In at 2.79 Å and 3 Y (2 at 3.08 and 1 at 3.12 Å)", "Pt2": "1 Sn at 2.85 Å, 2 In at 2.86 and 2.87 Å and 6 Y (4 at 3.01 and 2 at 3.02 Å)", "In": "4 Pt (2 at 2.79, 1 at 2.86 and 1 at 2.87 Å) and 6 Y (2 at 3.19, 2 at 3.32 and 2 at 3.34 Å)", "Sn": "4 Pt (2 at 2.75 and 2 at 2.85 Å) and 6 Y (2 at 3.21 and 4 at 3.35 Å)"}, "shortest_distances_of_other_pairs_Å": {"In–In": 3.42, "In–Sn": 3.43, "Y–Y": 3.88, "Pt–Pt": 3.88, "Sn–Sn": 3.88}, "lowest_mixture_of_other_formulas": [{"formula": "YPtIn", "space_group": "P-62m", "share_of_atoms": 0.667, "formation_energy_eV_per_atom": -1.126, "structure_is_from": "the Materials Project"}, {"formula": "YPtSn", "space_group": "P-62m", "share_of_atoms": 0.333, "formation_energy_eV_per_atom": -1.183, "structure_is_by_analogy": true}], "energy_above_that_mixture_meV_per_atom": -5}, "structure": {"cell": {"a": 3.881, "b": 13.169, "c": 7.621}, "sites": [["Y", "2a", 0, 0, 0], ["Y", "4d", 0, 0.2043, 0.3936], ["Pt", "2a", 0, 0, 0.5909], ["Pt", "4e", 0.5, 0.166, 0.0969], ["In", "4e", 0.5, 0.1298, 0.7267], ["Sn", "2b", 0.5, 0, 0.3359]], "relaxed_in": "r²SCAN", "before_relaxation": {"source": "a calculated one from the Open Quantum Materials Database", "space_group": "Amm2", "cell": {"a": 3.87, "b": 13.29, "c": 7.678}, "sites": [["Y", "2a", 0, 0, 0], ["Y", "4d", 0, 0.2039, 0.3935], ["Pt", "2a", 0, 0, 0.5916], ["Pt", "4e", 0.5, 0.166, 0.0969], ["In", "4e", 0.5, 0.1307, 0.7277], ["Sn", "2b", 0.5, 0, 0.3347]]}}, "notes_on_the_results": {"notes": ["The formation energy is relative to hcp Y (ferromagnetic in r²SCAN, unlike the real metal; the moments lower that metal by about 40 meV per Y atom), fcc Pt, tetragonal In and grey Sn.", "No lower state came from starting with parallel or opposed spins."]}, "run_times": {"relaxation_and_ground_state": ["The learned potential PET-MAD, first guess at the structure, which DFT may not use (9 atoms): 10 s on 4 vCPUs (Intel Xeon).", "Our DFT code, r²SCAN single point, 9 runs (9 atoms): from 13 s (168 k-points, light settings) to 33 s (480 k-points) on 4 vCPUs (AMD EPYC), summing to 3.2 min.", "Our DFT code, r²SCAN single point, 4 runs (spin-polarised, light settings): from 13 s (9 atoms, 168 k-points) to 19 s (18 atoms, 96 k-points) on 16 vCPUs (AMD EPYC), summing to 66 s.", "Our DFT code, r²SCAN relaxation (9 atoms, 180 k-points, 5 steps): 22 s on 16 vCPUs (AMD EPYC).", "Our DFT code, r²SCAN single point with band energies (9 atoms, 210 k-points, bands at 205 k-points): 17 s on 16 vCPUs (AMD EPYC).", "Our DFT code, r²SCAN single point with density of states (9 atoms, 128 k-points, 1,024-point k-mesh for the density of states): 15 s on 16 vCPUs (AMD EPYC).", "Our DFT code, r²SCAN+SOC single point with density of states (9 atoms, 128 k-points, 1,024-point k-mesh for the density of states): 47 s on 16 vCPUs (AMD EPYC).", "Together these used 58 vCPU-minutes."]}}